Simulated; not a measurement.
{"formula": "ScZr5Al3", "space_group": "P6_3/mcm", "property": "magnetic ground state among collinear orders", "method": {"name": "r²SCAN", "program": "dft", "known_error": "On metals with no moment on V to Ni or in an f shell in our tests, it told rightly whether a magnet has a net moment or is an antiferromagnet in 4 of 7, gave moments to 7 of 18 that have no magnetic order, and made weak magnets' moments several times too large. Its competing phases and elements may have used any of our builds. Put on one zero, their energies agreed within 0.13 meV per atom in nine of ten, but about one magnetic run in fifty ended in another state."}, "notes": ["The moments are spins alone, and a site's is that within a sphere whose radius is about 0.4 of its atom's shortest bond.", "A label such as Zr1 counts that element's sites, in the structure's order.", "The polarisation is averaged over about 0.1 eV.", "r²SCAN can give a metal moments that are too large, or that the real one lacks, and can choose the wrong order."], "caution": "Some of these results are doubtful; see the notes after them.", "structure": {"cell": {"a": 8.496, "c": 5.943}, "sites": [["Sc", "2b", 0, 0, 0], ["Zr", "4d", "1/3", "2/3", 0], ["Zr", "6g", 0.3313, 0, 0.25], ["Al", "6g", 0.6626, 0, 0.25]], "relaxed_in": "r²SCAN", "starting_structure": "a calculated one from the Alexandria database"}, "values": {"magnetic_order": "ferromagnetic", "kind_of_order_is_decided_in_this_method": true, "net_moment_μB_per_formula_unit": 0.97, "magnetisation_T": 0.061, "site_moments_μB": {"Sc": 0.5, "Zr1": -0.09, "Zr2": 0.09}, "spin_polarisation_at_fermi_level_percent": 11, "list_of_orders": [{"order": "parallel spins", "energy_meV_per_magnetic_atom": 0}, {"order": "spins opposed in none of the Sc–Sc pairs at 2.97 Å and 1/3 at 8.50 Å", "energy_meV_per_magnetic_atom": 16.7}, {"order": "spins opposed in none of the Sc–Sc pairs at 2.97 Å and 2/3 at 8.50 Å", "energy_meV_per_magnetic_atom": 27}, {"order": "spins opposed in half of the Sc–Sc pairs at 2.97 Å and none at 8.50 Å (0.4 μB on Sc)", "energy_meV_per_magnetic_atom": 44}]}, "ground_state": {"method": "r²SCAN", "program": "dft", "energy_above_hull_meV_per_atom": 18}, "notes_on_the_results": {"notes": ["By their coarse meshes of k-points, the list's energies can be several meV off.", "This is the lowest state found from eight collinear starts. The list's distances and energies, per Sc, are from rougher runs with fewer k-points, on the structure relaxed from parallel spins. With the two compared states relaxed and with the full k-points, the best other state of short period (spins opposed in none of the pairs at 2.97 Å and 2/3 at 8.50 Å) lies 26 meV per Sc higher. An order that turns over less often, as with two layers up and two down, or unevenly, as with one spin in four, lies closer to parallel spins, at +16.1 meV per Sc with the full k-points, but isn't counted as the best other state. The list leaves out further states, from +57 up."]}}